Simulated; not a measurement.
{"formula": "Mn5VO8", "space_group": "C2/m", "property": "infrared spectrum", "method": {"name": "r²SCAN+U (U = 1.7 eV on Mn and 1 eV on V), from the harmonic vibrations at Γ and the Born charges, with those charges from Berry phases, and with the electronic permittivity in HSE06", "program": "dft", "known_error": "In our tests of r²SCAN on 200 measured infrared and Raman lines of 41 crystals, half of the frequencies were within 1.6% and nine in ten within 7%, soft ones worst, but no intensity was compared with a measurement; none of those tests was on a magnet."}, "notes": ["In our tests HSE06's electronic permittivity was 5% below the measured one in MnO, and 7 to 25% below PBEsol+U's in four oxides.", "By symmetry, the optical modes are 22Ag + 17Bg, seen in Raman spectra alone; and 17Au + 25Bu, seen in infrared spectra alone.", "Only a few kinds of bond are examined in naming a mode's motion, so it may also stretch others.", "The lines are at their harmonic, transverse frequencies, and a negative one is imaginary. Stability away from Γ wasn't calculated. Intensities are areas, averaged over directions and for a mole of the formula as it's written. A relative one has the largest as 100, and is null where symmetry forbids the line. Brackets give the direction of the field that is absorbed. Only the main shares of the kinetic energy are given.", "The remaining notes are on the crystal's structure and ground state.", "In our tests on oxides of divalent Mn or Ni, the gap in r²SCAN with a U was mostly too narrow, by up to 1.8 eV.", "r²SCAN+U can choose the wrong magnetic order, or give one to a crystal that really has none."], "caution": "Some of these results are doubtful; see the notes after them.", "values": {"infrared_active_lines": 42, "strongest_line_cm-1": null, "as_calculated_for_the_unstable_structure": {"strongest_line_cm-1": 796, "its_intensity_km_per_mol": 1103, "total_intensity_km_per_mol": 10299, "highest_polar_longitudinal_frequency_cm-1": 867, "lines": [{"frequency_cm-1": -149, "symmetry": "Bg", "relative_intensity": null, "raman_active": true, "kinetic_energy": "O 97%"}, {"frequency_cm-1": 93, "symmetry": "Bu (⊥ b)", "relative_intensity": 0, "raman_active": false, "kinetic_energy": "Mn 80%"}, {"frequency_cm-1": 97, "symmetry": "Bg", "relative_intensity": null, "raman_active": true, "kinetic_energy": "Mn 64%, O 22%"}, {"frequency_cm-1": 98, "symmetry": "Ag", "relative_intensity": null, "raman_active": true, "kinetic_energy": "Mn 59%, O 26%"}, {"frequency_cm-1": 111, "symmetry": "Au (∥ b)", "relative_intensity": 0, "raman_active": false, "kinetic_energy": "Mn 64%, O 24%"}, {"frequency_cm-1": 119, "symmetry": "Bg", "relative_intensity": null, "raman_active": true, "kinetic_energy": "Mn 88%"}, {"frequency_cm-1": 133, "symmetry": "Bu (⊥ b)", "relative_intensity": 0, "raman_active": false, "kinetic_energy": "Mn 83%"}, {"frequency_cm-1": 134, "symmetry": "Au (∥ b)", "relative_intensity": 0, "raman_active": false, "kinetic_energy": "Mn 80%, O 18%"}, {"frequency_cm-1": 138, "symmetry": "Bg", "relative_intensity": null, "raman_active": true, "kinetic_energy": "Mn 84%"}, {"frequency_cm-1": 152, "symmetry": "Au (∥ b)", "relative_intensity": 0, "raman_active": false, "kinetic_energy": "Mn 91%"}, {"frequency_cm-1": 153, "symmetry": "Bg", "relative_intensity": null, "raman_active": true, "kinetic_energy": "Mn 79%, O 21%"}, {"frequency_cm-1": 159, "symmetry": "Au (∥ b)", "relative_intensity": 1, "raman_active": false, "kinetic_energy": "Mn 86%"}, {"frequency_cm-1": 159, "symmetry": "Ag", "relative_intensity": null, "raman_active": true, "kinetic_energy": "Mn 90%"}, {"frequency_cm-1": 160, "symmetry": "Bu (⊥ b)", "relative_intensity": 3, "raman_active": false, "kinetic_energy": "Mn 87%"}, {"frequency_cm-1": 164, "symmetry": "Ag", "relative_intensity": null, "raman_active": true, "kinetic_energy": "O 39%, Mn 31%, V 30%"}, {"frequency_cm-1": 166, "symmetry": "Au (∥ b)", "relative_intensity": 6, "raman_active": false, "kinetic_energy": "Mn 84%, O 16%"}, {"frequency_cm-1": 169, "symmetry": "Bu (⊥ b)", "relative_intensity": 1, "raman_active": false, "kinetic_energy": "Mn 58%, O 34%"}, {"frequency_cm-1": 172, "symmetry": "Bg", "relative_intensity": null, "raman_active": true, "kinetic_energy": "Mn 85%"}, {"frequency_cm-1": 182, "symmetry": "Ag", "relative_intensity": null, "raman_active": true, "kinetic_energy": "Mn 40%, V 30%, O 29%"}, {"frequency_cm-1": 187, "symmetry": "Bg", "relative_intensity": null, "raman_active": true, "kinetic_energy": "Mn 95%"}, {"frequency_cm-1": 189, "symmetry": "Bu (⊥ b)", "relative_intensity": 14, "raman_active": false, "kinetic_energy": "Mn 57%, O 29%"}, {"frequency_cm-1": 190, "symmetry": "Au (∥ b)", "relative_intensity": 11, "raman_active": false, "kinetic_energy": "Mn 50%, O 38%"}, {"frequency_cm-1": 196, "symmetry": "Bu (⊥ b)", "relative_intensity": 6, "raman_active": false, "kinetic_energy": "Mn 85%"}, {"frequency_cm-1": 200, "symmetry": "Ag", "relative_intensity": null, "raman_active": true, "kinetic_energy": "O 61%, Mn 36%"}, {"frequency_cm-1": 204, "symmetry": "Bg", "relative_intensity": null, "raman_active": true, "kinetic_energy": "Mn 51%, O 39%"}, {"frequency_cm-1": 207, "symmetry": "Bu (⊥ b)", "relative_intensity": 13, "raman_active": false, "kinetic_energy": "Mn 55%, O 31%"}, {"frequency_cm-1": 213, "symmetry": "Ag", "relative_intensity": null, "raman_active": true, "kinetic_energy": "Mn 78%, O 16%"}, {"frequency_cm-1": 241, "symmetry": "Ag", "relative_intensity": null, "raman_active": true, "kinetic_energy": "Mn 70%, O 27%"}, {"frequency_cm-1": 242, "symmetry": "Bu (⊥ b)", "relative_intensity": 25, "raman_active": false, "kinetic_energy": "Mn 75%, O 20%"}, {"frequency_cm-1": 245, "symmetry": "Bu (⊥ b)", "relative_intensity": 51, "raman_active": false, "kinetic_energy": "Mn 75%, O 25%"}, {"frequency_cm-1": 251, "symmetry": "Ag", "relative_intensity": null, "raman_active": true, "kinetic_energy": "Mn 51%, O 45%"}, {"frequency_cm-1": 253, "symmetry": "Au (∥ b)", "relative_intensity": 29, "raman_active": false, "kinetic_energy": "O 63%, Mn 27%"}, {"frequency_cm-1": 256, "symmetry": "Bg", "relative_intensity": null, "raman_active": true, "kinetic_energy": "O 72%, Mn 18%"}, {"frequency_cm-1": 260, "symmetry": "Bu (⊥ b)", "relative_intensity": 2, "raman_active": false, "kinetic_energy": "O 54%, Mn 40%"}, {"frequency_cm-1": 267, "symmetry": "Bu (⊥ b)", "relative_intensity": 39, "raman_active": false, "kinetic_energy": "Mn 78%, O 22%"}, {"frequency_cm-1": 269, "symmetry": "Au (∥ b)", "relative_intensity": 21, "raman_active": false, "kinetic_energy": "Mn 73%, O 26%"}, {"frequency_cm-1": 270, "symmetry": "Ag", "relative_intensity": null, "raman_active": true, "kinetic_energy": "O 61%, Mn 31%"}, {"frequency_cm-1": 281, "symmetry": "Bu (⊥ b)", "relative_intensity": 9, "raman_active": false, "kinetic_energy": "Mn 68%, O 31%"}, {"frequency_cm-1": 283, "symmetry": "Ag", "relative_intensity": null, "raman_active": true, "kinetic_energy": "Mn 78%, O 19%"}, {"frequency_cm-1": 285, "symmetry": "Bg", "relative_intensity": null, "raman_active": true, "kinetic_energy": "O 87%"}, {"frequency_cm-1": 303, "symmetry": "Au (∥ b)", "relative_intensity": 12, "raman_active": false, "kinetic_energy": "O 88%"}, {"frequency_cm-1": 304, "symmetry": "Bu (⊥ b)", "relative_intensity": 10, "raman_active": false, "kinetic_energy": "O 91%"}, {"frequency_cm-1": 305, "symmetry": "Bg", "relative_intensity": null, "raman_active": true, "kinetic_energy": "O 85%"}, {"frequency_cm-1": 309, "symmetry": "Au (∥ b)", "relative_intensity": 51, "raman_active": false, "kinetic_energy": "O 89%"}, {"frequency_cm-1": 318, "symmetry": "Bg", "relative_intensity": null, "raman_active": true, "kinetic_energy": "O 96%"}, {"frequency_cm-1": 320, "symmetry": "Bu (⊥ b)", "relative_intensity": 59, "raman_active": false, "kinetic_energy": "O 75%, Mn 21%"}, {"frequency_cm-1": 331, "symmetry": "Bu (⊥ b)", "relative_intensity": 3, "raman_active": false, "kinetic_energy": "O 75%, V 20%"}, {"frequency_cm-1": 339, "symmetry": "Au (∥ b)", "relative_intensity": 16, "raman_active": false, "kinetic_energy": "O 94%"}, {"frequency_cm-1": 353, "symmetry": "Ag", "relative_intensity": null, "raman_active": true, "kinetic_energy": "O 93%"}, {"frequency_cm-1": 356, "symmetry": "Bg", "relative_intensity": null, "raman_active": true, "kinetic_energy": "O 95%"}, {"frequency_cm-1": 362, "symmetry": "Ag", "relative_intensity": null, "raman_active": true, "kinetic_energy": "O 90%"}, {"frequency_cm-1": 367, "symmetry": "Au (∥ b)", "relative_intensity": 33, "raman_active": false, "kinetic_energy": "O 84%"}, {"frequency_cm-1": 371, "symmetry": "Bu (⊥ b)", "relative_intensity": 45, "raman_active": false, "kinetic_energy": "O 87%"}, {"frequency_cm-1": 372, "symmetry": "Ag", "relative_intensity": null, "raman_active": true, "kinetic_energy": "O 94%"}, {"frequency_cm-1": 381, "symmetry": "Bu (⊥ b)", "relative_intensity": 20, "raman_active": false, "kinetic_energy": "O 83%"}, {"frequency_cm-1": 387, "symmetry": "Ag", "relative_intensity": null, "raman_active": true, "kinetic_energy": "O 80%"}, {"frequency_cm-1": 394, "symmetry": "Bu (⊥ b)", "relative_intensity": 21, "raman_active": false, "kinetic_energy": "O 85%"}, {"frequency_cm-1": 399, "symmetry": "Au (∥ b)", "relative_intensity": 0, "raman_active": false, "kinetic_energy": "O 91%"}, {"frequency_cm-1": 406, "symmetry": "Au (∥ b)", "relative_intensity": 3, "raman_active": false, "kinetic_energy": "O 90%"}, {"frequency_cm-1": 411, "symmetry": "Bu (⊥ b)", "relative_intensity": 15, "raman_active": false, "kinetic_energy": "O 92%"}, {"frequency_cm-1": 414, "symmetry": "Ag", "relative_intensity": null, "raman_active": true, "kinetic_energy": "O 90%"}, {"frequency_cm-1": 416, "symmetry": "Bg", "relative_intensity": null, "raman_active": true, "kinetic_energy": "O 92%"}, {"frequency_cm-1": 432, "symmetry": "Bg", "relative_intensity": null, "raman_active": true, "kinetic_energy": "O 97%"}, {"frequency_cm-1": 442, "symmetry": "Bu (⊥ b)", "relative_intensity": 9, "raman_active": false, "kinetic_energy": "O 94%"}, {"frequency_cm-1": 448, "symmetry": "Bg", "relative_intensity": null, "raman_active": true, "kinetic_energy": "O 99%"}, {"frequency_cm-1": 466, "symmetry": "Au (∥ b)", "relative_intensity": 0, "raman_active": false, "kinetic_energy": "O 97%"}, {"frequency_cm-1": 467, "symmetry": "Ag", "relative_intensity": null, "raman_active": true, "kinetic_energy": "O 98%"}, {"frequency_cm-1": 498, "symmetry": "Ag", "relative_intensity": null, "raman_active": true, "kinetic_energy": "O 94%"}, {"frequency_cm-1": 534, "symmetry": "Au (∥ b)", "relative_intensity": 33, "raman_active": false, "kinetic_energy": "O 68%, Mn 32%"}, {"frequency_cm-1": 544, "symmetry": "Bu (⊥ b)", "relative_intensity": 40, "raman_active": false, "kinetic_energy": "O 65%, Mn 35%"}, {"frequency_cm-1": 555, "symmetry": "Ag", "relative_intensity": null, "raman_active": true, "kinetic_energy": "O 99%"}, {"frequency_cm-1": 569, "symmetry": "Bu (⊥ b)", "relative_intensity": 66, "raman_active": false, "kinetic_energy": "O 65%, Mn 34%"}, {"frequency_cm-1": 572, "symmetry": "Ag", "relative_intensity": null, "raman_active": true, "kinetic_energy": "O 98%"}, {"frequency_cm-1": 706, "symmetry": "Ag", "relative_intensity": null, "raman_active": true, "kinetic_energy": "O 70%, V 30%", "motion": "stretches V–O"}, {"frequency_cm-1": 760, "symmetry": "Bu (⊥ b)", "relative_intensity": 33, "raman_active": false, "kinetic_energy": "O 84%", "motion": "stretches V–O"}, {"frequency_cm-1": 793, "symmetry": "Ag", "relative_intensity": null, "raman_active": true, "kinetic_energy": "O 71%, V 29%", "motion": "stretches V–O"}, {"frequency_cm-1": 795, "symmetry": "Bu (⊥ b)", "relative_intensity": 96, "raman_active": false, "kinetic_energy": "O 67%, V 33%", "motion": "stretches V–O"}, {"frequency_cm-1": 796, "symmetry": "Au (∥ b)", "relative_intensity": 100, "raman_active": false, "kinetic_energy": "O 66%, V 33%", "motion": "stretches V–O"}, {"frequency_cm-1": 810, "symmetry": "Bg", "relative_intensity": null, "raman_active": true, "kinetic_energy": "O 65%, V 35%", "motion": "stretches V–O"}, {"frequency_cm-1": 815, "symmetry": "Ag", "relative_intensity": null, "raman_active": true, "kinetic_energy": "O 91%", "motion": "stretches V–O"}, {"frequency_cm-1": 833, "symmetry": "Bu (⊥ b)", "relative_intensity": 38, "raman_active": false, "kinetic_energy": "O 85%", "motion": "stretches V–O"}]}}, "structure": {"cell": {"a": 19.6, "b": 6.223, "c": 5.392, "beta": 99.6}, "sites": [["Mn", "2a", 0, 0, 0], ["Mn", "2b", 0, 0.5, 0], ["Mn", "4h", 0, 0.2482, 0.5], ["Mn", "4i", 0.367, 0, 0.2396], ["Mn", "8j", 0.1322, 0.2453, 0.2567], ["V", "4i", 0.2137, 0, 0.8043], ["O", "4i", 0.0551, 0, 0.3227], ["O", "4i", 0.1843, 0, 0.086], ["O", "4i", 0.3055, 0, 0.865], ["O", "4i", 0.4294, 0, 0.6044], ["O", "8j", 0.0571, 0.2761, 0.8953], ["O", "8j", 0.1843, 0.2239, 0.6369]], "relaxed_in": "r²SCAN+U (U = 1.7 eV on Mn and 1 eV on V)", "starting_structure": "a calculated one from the Materials Project"}, "ground_state": {"method": "r²SCAN+U", "program": "dft", "energy_above_hull_meV_per_atom": 0, "magnetic_order": "ferrimagnetic"}, "notes_on_the_results": {"notes": ["The second strongest line, at 795 cm⁻¹, is 96% as strong as the strongest, so a small error could make them change places. No line or strength counts as a value, since the structure is unstable.", "The Born charges, as means over directions and each element's atoms, are 2.62 for Mn, 3.66 for V and −2.10 for O. A line's dipole needn't follow from the mean Born charges, since their principal values run from 1.97 to 3.85 for Mn and from −3.93 to −0.77 for O.", "An imaginary frequency means that in r²SCAN+U the crystal would distort along that vibration. Moving the atoms along the vibration at 149i cm⁻¹ would lower the space group to P-1.", "The remaining notes are on the crystal's structure and ground state.", "In rougher runs, whose k-points may differ, another magnetic order has nearly the lowest one's energy, and a gap in r²SCAN+U that is about 0.6 eV narrower."]}, "run_times": {"this_property": ["r²SCAN+U finite-difference Γ-point phonons with their ground state (28 atoms, 75 k-points, spin-polarised): 45 min on 16 vCPUs (AMD EPYC).", "r²SCAN+U single point with Berry-phase polarisation, 15 runs (28 atoms, 252 k-points, spin-polarised): 5.1 to 12 min each on 16 vCPUs (AMD EPYC), summing to 1.9 h.", "r²SCAN+U single point with Berry-phase polarisation, 35 runs (28 atoms, 252 k-points, spin-polarised): 6.9 to 15 min each on 32 vCPUs (AMD EPYC), summing to 5.1 h.", "HSE06 single point (28 atoms, 32 k-points, spin-polarised): 12 min on 16 vCPUs (AMD EPYC).", "HSE06 DFPT permittivity and Born charges with their ground state (28 atoms, 32 k-points, spin-polarised): 78 min on 32 vCPUs (AMD EPYC).", "Together these used 249 vCPU-hours."]}}